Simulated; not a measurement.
{"formula": "Ru2Sb2O7", "space_group": "Fd-3m", "property": "band gap", "method": {"name": "HSE06, without phonons or spin–orbit coupling, but for the values that name the coupling", "program": "dft", "known_error": "In our tests on 13 compounds of Ru, Rh or Os without moments, to which it gave under 2.3 eV, HSE06's gap was always wider than the measured one, by 0.35 eV on average."}, "notes": ["The change that spin–orbit coupling makes to the gap is from HSE06 made self-consistent with it."], "structure": {"origin_choice": 2, "cell": {"a": 10.075}, "sites": [["Ru", "16c", 0, 0, 0], ["Sb", "16d", 0.5, 0.5, 0.5], ["O", "8b", 0.375, 0.375, 0.375], ["O", "48f", 0.3368, 0.125, 0.125]], "relaxed_in": "r²SCAN", "starting_structure": "a guess, made by putting other elements into another crystal's structure, and relaxing or resizing it with learned potentials"}, "values": {"band_gap_eV": 0.62, "gap_type": "indirect", "valence_top_at": "X", "conduction_bottom_at": "Γ", "least_direct_gap_eV": 0.75, "least_direct_gap_at": "L", "band_gap_with_spin_orbit_eV": 0.43, "least_direct_gap_with_spin_orbit_eV": 0.48}, "ground_state": {"method": "r²SCAN", "program": "dft", "energy_above_hull_meV_per_atom": 147, "band_gap_eV": 0.4, "band_gap_with_spin_orbit_eV": 0.35, "magnetic_order": "none"}, "run_times": {"this_property": ["HSE06 single point with band energies, 2 runs (22 atoms): 16 s (16 k-points, bands at 2 k-points) and 43 s (4×4×4 k-mesh, bands at 4 k-points) on 16 vCPUs (AMD EPYC).", "HSE06 single point (22 atoms, 4×4×4 k-mesh): 27 s on 16 vCPUs (AMD EPYC).", "HSE06+SOC single point with band energies (22 atoms, 16 k-points, bands at 2 k-points): 82 s on 32 vCPUs (AMD EPYC).", "Together these used 67 vCPU-minutes."]}}